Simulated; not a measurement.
{"formula": "Ta4Pd3S16", "space_group": "C2/m", "property": "electric field gradients and quadrupole couplings", "method": {"name": "r²SCAN+rVV10", "program": "dft", "known_error": "In our tests on 74 crystals, 83 quadrupole couplings of various elements lay typically 10% from the measured ones, and within 25% four times in five, though small ones can be far off."}, "notes": ["The gradients are for atoms at rest. Vzz is the tensor's principal value of largest size. A coupling is the size of eQVzz/h, for the isotope's tabulated quadrupole moment Q (Stone, IAEA, INDC(NDS)-0833, 2021). A site's number counts its element's sites in the structure's order.", "Spin–orbit coupling is left out, which can move the gradients at and beside Ta. In our tests it moved some heavy elements' by next to nothing, and Bi's in Bi₂Se₃ by over half."], "caution": "Some of these results are doubtful; see the notes after them.", "structure": {"cell": {"a": 19.388, "b": 3.41, "c": 15.664, "beta": 120.19}, "sites": [["Pd", "2a", 0, 0, 0], ["Pd", "4i", 0.1638, 0, 0.7064], ["Ta", "4i", 0.2814, 0, 0.4139], ["Ta", "4i", 0.4193, 0, 0.1466], ["S", "4i", 0.0149, 0, 0.2628], ["S", "4i", 0.1176, 0, 0.9877], ["S", "4i", 0.1137, 0, 0.5292], ["S", "4i", 0.1838, 0, 0.8699], ["S", "4i", 0.2299, 0, 0.2453], ["S", "4i", 0.3146, 0, 0.5995], ["S", "4i", 0.4302, 0, 0.3144], ["S", "4i", 0.4584, 0, 0.8778]], "relaxed_in": "r²SCAN+rVV10", "starting_structure": "a guess, made by putting other elements into another crystal's structure, and relaxing or resizing it with learned potentials"}, "values": {"sites": {"Pd1": {"Vzz_1e21_V_per_m2": null}, "Pd2": {"Vzz_1e21_V_per_m2": null}, "Ta1": {"Vzz_1e21_V_per_m2": -15.5, "asymmetry": 0.32, "isotope": "181Ta", "quadrupole_coupling_size_MHz": 1186, "highest_NQR_line_MHz": 251}, "Ta2": {"Vzz_1e21_V_per_m2": -11.5, "asymmetry": 0.85, "isotope": "181Ta", "quadrupole_coupling_size_MHz": 882, "highest_NQR_line_MHz": 175}, "S1": {"Vzz_1e21_V_per_m2": -5.16, "asymmetry": 0.8, "Vzz_axis": "at 43° to its shortest bond (to Ta)", "isotope": "33S", "quadrupole_coupling_size_MHz": 8.66, "highest_NQR_line_MHz": 4.77}, "S2": {"Vzz_1e21_V_per_m2": 9.21, "asymmetry": 0.1, "Vzz_axis": "towards a neighbouring Pd", "isotope": "33S", "quadrupole_coupling_size_MHz": 15.5, "highest_NQR_line_MHz": 7.74}, "S3": {"Vzz_1e21_V_per_m2": 9.19, "asymmetry": 0.27, "Vzz_axis": "at 14° to its shortest bond (to Pd)", "isotope": "33S", "quadrupole_coupling_size_MHz": 15.4, "highest_NQR_line_MHz": 7.8}, "S4": {"Vzz_1e21_V_per_m2": 11.7, "asymmetry": 0.17, "Vzz_axis": "along c (towards a neighbouring Pd)", "isotope": "33S", "quadrupole_coupling_size_MHz": 19.6, "highest_NQR_line_MHz": 9.84}, "S5": {"Vzz_1e21_V_per_m2": -10.6, "asymmetry": 0.15, "Vzz_axis": "towards a neighbouring Ta", "isotope": "33S", "quadrupole_coupling_size_MHz": 17.9, "highest_NQR_line_MHz": 8.97}, "S6": {"Vzz_1e21_V_per_m2": -2.24, "asymmetry": 0.26, "Vzz_axis": "at 78° to its shortest bond (to Ta)", "isotope": "33S", "quadrupole_coupling_size_MHz": 3.76, "highest_NQR_line_MHz": 1.9}, "S7": {"Vzz_1e21_V_per_m2": -15.4, "asymmetry": 0.21, "Vzz_axis": "at 81° to its shortest bond (to Pd)", "isotope": "33S", "quadrupole_coupling_size_MHz": 25.9, "highest_NQR_line_MHz": 13.0}, "S8": {"Vzz_1e21_V_per_m2": -7.96, "asymmetry": 0.34, "Vzz_axis": "at 78° to its shortest bond (to Pd)", "isotope": "33S", "quadrupole_coupling_size_MHz": 13.4, "highest_NQR_line_MHz": 6.81}}}, "ground_state": {"method": "r²SCAN+rVV10", "program": "dft", "energy_above_hull_meV_per_atom": 60, "magnetic_order": "none"}, "notes_on_the_results": {"notes": ["In 10²¹ V/m², Vzz comes out as +3.64 (asymmetry 0.36) at Pd1 and +2.06 (asymmetry 0.73) at Pd2. That isn't given as a value, since it's what is left of large parts that cancel, on which our codes have disagreed.", "At S6, a coarser mesh of k-points changes the gradient by 5%.", "By Löwdin's projections, S4's p orbital along the axis of Vzz holds 1.32 electrons, and the two across it 1.55 each on average; S5's p orbital along the axis of Vzz holds 1.57 electrons, and the two across it 1.42 each on average; S7's p orbital along the axis of Vzz holds 1.62 electrons, and the two across it 1.31 each on average. These counts move charge from anions to cations, so they compare only between sites with like neighbours, and to about 0.03 electron. In our tests such counts followed large changes of a gradient, but not always those of about 10%.", "At Ta1 and Ta2, a coarser mesh of k-points may change the gradient by up to a quarter, or by 0.04 × 10²¹ V/m² where it is small.", "Where the asymmetry is near 1, Vzz's sign and axis say little.", "The remaining notes are on the crystal's structure and ground state.", "The ground state's bands, in r²SCAN+rVV10, touch or overlap only slightly, and that functional can close a real gap."]}, "run_times": {"this_property": ["r²SCAN+rVV10 single point with electric field gradients, 2 runs (23 atoms): 31 s (225 k-points) and 47 s (480 k-points) on 16 vCPUs (AMD EPYC).", "r²SCAN+rVV10 single point (23 atoms, 225 k-points): 40 s on 16 vCPUs (AMD EPYC).", "Together these used 31 vCPU-minutes."]}}